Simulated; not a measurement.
{"formula": "SnNb2O6", "space_group": "C2/c", "property": "the gap, split-off energies, and Rashba and valley splittings of an insulator", "method": {"name": "a study of the band edges with spin–orbit coupling, starting from the crystal as relaxed in r²SCAN", "program": "dft", "settings": {"functional": "r2SCAN"}, "run_in": "r²SCAN with spin–orbit coupling", "as_run": ["The DFT code calculated the crystal again in r²SCAN with spin–orbit coupling, self-consistently and with no atom moved."], "in_general": "The DFT code finds the band edges self-consistently with spin–orbit coupling, on the ground state's structure. A Rashba or other linear coefficient is half the slope at which the spins' branches part, from where time reversal joins them. In r²SCAN, split-off energies lie typically 5% under the measurements in Carrier and Wei (arXiv:cond-mat/0403409). One giant Rashba splitting matches Sakano's photoemission (arXiv:1205.3005). The gaps are too narrow. The DFT code gives the levels and spins. Our own scripts take their differences and slopes, and take the crystal field out of a split-off energy by Hopfield's model."}, "notes": ["The DFT code calculated the crystal again in r²SCAN with spin–orbit coupling, self-consistently and with no atom moved.", "The crystal has an inversion, which with time reversal keeps every level twofold, so no band's spins are split."], "structure": {"cell": {"a": 17.168, "b": 4.892, "c": 5.586, "beta": 91.4}, "sites": [["Sn", "4e", 0, 0.2273, 0.25], ["Nb", "8f", 0.1699, 0.2407, 0.6749], ["O", "8f", 0.0729, 0.0804, 0.5931], ["O", "8f", 0.1435, 0.4605, 0.9267], ["O", "8f", 0.2192, 0.0607, 0.3508]], "relaxed_in": "r²SCAN", "starting_structure": "a measured one from the Crystallography Open Database"}, "values": {"band_gap_with_spin–orbit_coupling_in_r²SCAN_in_eV": 1.93, "split-off_energy_of_the_valence_edge_in_r²SCAN_in_eV": null, "spin_splitting_at_the_valence_edge_in_r²SCAN_in_meV": 0, "linear_coefficient_of_the_valence_edge's_spin_splitting_in_r²SCAN_in_eV_Å": 0, "share_of_Rashba's_pattern_in_the_valence_edge's_spins_in_r²SCAN_in_%": 0, "share_of_the_valence_edge's_spins_on_one_axis_in_r²SCAN_in_%": null, "overall_share_of_the_valence_edge's_spins_on_one_axis_in_r²SCAN_in_%": null, "split-off_energy_of_the_conduction_edge_in_r²SCAN_in_eV": null, "spin_splitting_at_the_conduction_edge_in_r²SCAN_in_meV": 0, "linear_coefficient_of_the_conduction_edge's_spin_splitting_in_r²SCAN_in_eV_Å": 0, "share_of_Rashba's_pattern_in_the_conduction_edge's_spins_in_r²SCAN_in_%": 0, "share_of_the_conduction_edge's_spins_on_one_axis_in_r²SCAN_in_%": null, "overall_share_of_the_conduction_edge's_spins_on_one_axis_in_r²SCAN_in_%": null, "valley_splitting_of_the_valence_edge_in_r²SCAN_in_meV": 0}, "notes_on_the_results": {"notes": ["Band gap with the coupling: 1.93 eV, indirect, from the zone-boundary point k = (1, 0, 0) to a point near k = (1, 0.28, −0.15), against 1.93 eV without it. Here k is in the reciprocal axes of the conventional cell.", "Without the coupling, neither edge is a threefold level that lies clear of the other bands, so no split-off energy is given."]}, "run_times": {"this_calculation": ["r²SCAN+SOC single point with band energies (18 atoms, 36 k-points, with a search for the band edges over many further k-points): 15 s on 16 vCPUs (Intel Xeon)."]}}